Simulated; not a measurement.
{"formula": "RbSrBr2Cl", "space_group": "Cmcm", "property": "relaxed structure and formation energy", "method": {"name": "r²SCAN+rVV10", "program": "dft"}, "notes": ["A learned potential took the relaxation's first steps, and DFT finished it. No distortion of lower symmetry was looked for, except any that an order of spins or orbitals brings, so the crystal may be unstable against one.", "The hull is built from a list of measured and predicted phases of these elements, in the same method. Most of those were relaxed by a learned potential and then loosely by DFT, which in a few left the potential's cell as it was.", "The formation energy is relative to bcc Rb, fcc Sr (ferromagnetic in r²SCAN+rVV10, unlike the real metal; the moments lower that metal by about 8 meV per Sr atom), solid Br₂ and Cl₂ molecules.", "Our list of phases has no other structure of this formula, so none was compared.", "The gap of a halide in r²SCAN+rVV10 is typically 25 to 35% too narrow, by our tests."], "values": {"formation_energy_eV_per_atom": -2.403, "energy_above_hull_meV_per_atom": 19, "cohesive_energy_eV_per_atom": 3.81, "band_gap_eV": 5.22, "gap_is_direct": true, "least_direct_gap_eV": 5.22, "density_g_per_cm3": 3.56, "volume_Å3_per_atom": 34.32, "magnetic_order": "none", "dimensions_of_bonding": 3, "is_polar": false, "nearest_neighbours_Å": {"Sr–Cl": 2.86, "Sr–Br": 3.05, "Rb–Cl": 3.27}, "neighbours": {"Rb": "2 Cl at 3.27 Å and 6 Br (4 at 3.53 and 2 at 3.58 Å)", "Sr": "2 Cl at 2.86 Å and 4 Br at 3.05 Å [SrCl₂Br₄ octahedron, angles 86 to 94°]", "Br": "2 Sr at 3.05 Å (94° apart) and 3 Rb (2 at 3.53 and 1 at 3.58 Å)", "Cl": "2 Sr at 2.86 Å (137° apart) and 2 Rb at 3.27 Å"}, "lowest_mixture_of_other_formulas": [{"formula": "SrBrCl", "space_group": "Pnma", "share_of_atoms": 0.6, "formation_energy_eV_per_atom": -2.713, "structure_is_from": "our own calculations"}, {"formula": "RbBr", "space_group": "Pm-3m", "share_of_atoms": 0.4, "formation_energy_eV_per_atom": -1.985, "structure_is_from": "the Materials Project"}], "energy_above_that_mixture_meV_per_atom": 19}, "structure": {"cell": {"a": 4.452, "b": 14.485, "c": 10.643}, "sites": [["Rb", "4c", 0, 0.2633, 0.25], ["Sr", "4a", 0, 0, 0], ["Br", "8f", 0, 0.3622, 0.5578], ["Cl", "4c", 0, 0.9282, 0.25]], "relaxed_in": "r²SCAN+rVV10", "before_relaxation": {"source": "a calculated one, made by putting other elements into a structure from the Materials Project or the Crystallography Open Database and relaxing it with the learned potential PET-OMat", "space_group": "Cmcm", "cell": {"a": 4.561, "b": 14.96, "c": 10.79}, "sites": [["Rb", "4c", 0, 0.266, 0.25], ["Sr", "4a", 0, 0, 0], ["Br", "8f", 0, 0.3661, 0.5562], ["Cl", "4c", 0, 0.9283, 0.25]]}}, "notes_on_the_results": {"notes": ["Through its 4 Br and 2 Cl, Sr shares edges with 2 Sr, and corners with 2 Sr (Sr–Cl–Sr 137°). That count leaves out Rb.", "The RbBr in the mixture lies 3 meV per atom below its usual form, which is in space group Fm-3m (COD 9009737).", "No moments survive from a start with parallel spins.", "The band gap is direct, at Γ."], "on_the_method": {"known_error": "On compounds with a large volume per atom in our tests, it missed measured formation enthalpies by 0.06 eV per atom and volumes by 1.7% on average. Its competing phases and elements may have used any of our builds. Put on one zero, their energies agreed within 0.13 meV per atom in nine of ten, but about one magnetic run in fifty ended in another state."}}, "run_times": {"relaxation_and_ground_state": ["The learned potential PET-MAD, first guess at the structure, which DFT may not use (10 atoms): 10 s on 4 vCPUs (AMD EPYC).", "r²SCAN+rVV10 single point, 2 runs (10 atoms): 23 s (45 k-points, spin-polarised) and 27 s (120 k-points) on 4 vCPUs (Intel Xeon).", "r²SCAN+rVV10 relaxation (10 atoms, 45 k-points, 7 steps): 9 s on 16 vCPUs (Intel Xeon).", "r²SCAN+rVV10 single point with band energies (10 atoms, 45 k-points, bands at 62 k-points): 8 s on 16 vCPUs (Intel Xeon).", "r²SCAN+rVV10 single point with band energies (10 atoms, 45 k-points, bands at 4 k-points): 15 s on 4 vCPUs (Intel Xeon).", "Together these used 9.5 vCPU-minutes."]}}